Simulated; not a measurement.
{"formula": "BaNiCuAl5", "space_group": "Imm2", "property": "optical response and colour of a metal", "method": {"name": "r²SCAN", "program": "dft", "known_error": "In our tests on 21 metals, its reflectance near 633 nm missed the measured one by 4 percentage points in the median, but by 19 to 28 in copper, TiN and AuAl₂, and in an earlier test by 38 in VN."}, "notes": ["The spectrum is that of independent particles, without local fields or spin–orbit coupling. The free electrons' damping isn't calculated, but taken as 0.1 eV. The transitions between bands are smeared by 0.1 eV, and their lifetimes, which would smooth peaks and dips, are left out.", "A reflectance is a flat surface's at normal incidence, and the colour is that of its mirror reflection in daylight. They and ε are means over polarisations. The film is free-standing and has that mean ε, and the sunlight is AM1.5G. The sphere is far smaller than the wavelength, and a value for a range is a mean over photon energy.", "The lowest plasmon is taken as the first energy at which ε₁ rises through zero with an ε₂ under 2, or under 5 if that zero is sharp. The strongest peak of energy loss can lie far higher. Over 8 eV ε₁ often grazes zero, so the plasmon can be many eV wide, and another zero could have counted. Its energy hasn't been tested against measurement."], "values": {"unscreened_plasma_energy_of_free_electrons_eV": 4.83, "least_unscreened_plasma_energy_over_polarisations_eV": 4.29, "polarisation_of_plasmon_and_onset": "along a", "lowest_plasmon_eV": 12.61, "interband_onset_eV": null, "reflectance_percent": {"450 nm": 57, "550 nm": 56, "633 nm": 55, "650 nm": 54}, "permittivity_at_633_nm": {"ε1": 2.6, "ε2": 24}, "interband_ε2": {"0.5 eV": 39, "0.75 eV": 28, "1 eV": 24, "1.25 eV": 22, "1.5 eV": 20, "2 eV": 24, "3 eV": 17, "5 eV": 5.8}, "colour_CIELAB": {"L*": 80, "a*": -1, "b*": -1, "C*": 1}, "sunlight_absorbed_by_an_opaque_piece_percent": 41, "daylight_through_a_10_nm_film_percent": 19, "width_of_hyperbolic_range_eV": 0.0, "absorption_of_a_small_sphere_in_water_um2_per_um3": {"400 to 700 nm": 13, "700 to 1350 nm": 5.8}, "mean_interband_ε2_from_800_to_2500_nm": 26}, "structure": {"cell": {"a": 4.083, "b": 7.182, "c": 10.088}, "sites": [["Ba", "2a", 0, 0, 0], ["Ni", "2b", 0, 0.5, 0.2269], ["Cu", "2b", 0, 0.5, 0.7666], ["Al", "2b", 0, 0.5, 1.0008], ["Al", "4d", 0, 0.1905, 0.3352], ["Al", "4d", 0, 0.1815, 0.6648]], "relaxed_in": "r²SCAN", "starting_structure": "a guess, made by putting other elements into a known structure and scaling its cell"}, "ground_state": {"method": "r²SCAN", "program": "dft", "energy_above_hull_meV_per_atom": 21, "magnetic_order": "none"}, "notes_on_the_results": {"notes": ["The free electrons' plasma energy is 4.83 eV (5.7 along a, 4.4 along b and 4.3 along c). The plasmon is given for light polarised along a, where the crystal conducts best. That polarisation's ε₁ first rises through zero at 1.55 eV, but with an ε₂ of 11 that is too damped to count as a plasmon. The lowest zero that is sharp, or has little loss, is the plasmon at 12.61 eV.", "For light polarised along a, the ε₂ of the transitions between bands is already over 1 at 0.3 eV, the lowest energy that is looked at, so no onset is given. A clear window, in which it stays under 1 just above the plasmon, is looked for only where the plasmon lies under 5 eV.", "At 633 nm, by axis, ε is 4.0 + 21i along a, 5.0 + 22i along b and −1.4 + 29i along c. Depending on the polarisation, it reflects 52% along a, 52% along b and 61% along c, a contrast of 9 points.", "Between 0.5 and 5 eV, a small sphere of it in water absorbs with its most prominent peak at 1.51 eV, where its cross-section for each volume is 8.7 μm² per μm³ and ε is −2.5 + 11i for the polarisation that absorbs most. By 5 eV that cross-section has risen further, to 89. The sphere's plasmon needs ε₁ near −3.5 and a small ε₂.", "From 1.84 eV to 2.84 eV, ε₁ is negative for one polarisation and positive for another, and that is the widest of several such stretches. But to count as hyperbolic it has to be larger in size than ε₂ in both, and no such range is 0.05 eV wide. Within that stretch it comes nearest at 2.24 eV, where ε is 1.7 + 22i along a, 4.1 + 20i along b and −6.1 + 26i along c."]}, "run_times": {"this_property": ["r²SCAN single point with independent-particle optics (8 atoms, 432 k-points, 216-point k-mesh for the optics, 86 bands, k·p interpolation between the k-points): 89 s on 4 vCPUs (AMD EPYC)."]}}